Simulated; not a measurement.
{"formula": "CaAgP", "space_group": "P-62m", "property": "vacancy", "of": {"defect": "Ag vacancy", "charge": 0}, "method": {"name": "r²SCAN supercell, relaxed in a fixed cell", "program": "dft", "known_error": "In 25 pure metals the vacancy's energy was 0.3 eV from the measured one on average and up to 1.1 eV off; no alloy or metallic compound was checked, and of magnetic compounds only two oxides, whose O vacancies were 0.3 and 0.9 eV too high."}, "caution": "The crystal's structure or ground state is in some doubt; see the notes after the results.", "structure": {"cell": {"a": 7.031, "c": 4.184}, "sites": [["Ca", "3f", 0.4119, 0, 0], ["Ag", "3g", 0.7482, 0, 0.5], ["P", "1a", 0, 0, 0], ["P", "2d", "1/3", "2/3", 0.5]], "relaxed_in": "r²SCAN", "starting_structure": "a measured one from the Crystallography Open Database"}, "values": {"formation_energy_with_its_atom_put_in_its_element_eV": null, "element_as": null, "change_of_net_moment_muB": null}, "ground_state": {"method": "r²SCAN", "program": "dft", "energy_above_hull_meV_per_atom": 0, "magnetic_order": "none"}, "notes_on_the_results": {"notes": ["Its energy isn't settled. It seems to shift the Fermi level of so small a supercell, which can make its energy far too high. In a supercell of 63 atoms that repeats every 10.9 Å, the calculation gave 0.60 eV for the vacancy, against fcc Ag (space group Fm-3m). A lone vacancy's energy in this crystal may be very different, so nothing here counts as a value. A learned potential (PET-OMat) gave DFT its first guess.", "The remaining notes are on the crystal's structure and ground state.", "The ground state's bands, in r²SCAN, touch or overlap only slightly, and that functional can close a real gap."]}, "run_times": {"this_property": ["The learned potential PET-OMat, relaxations of a supercell with a vacancy (62 atoms, 1 defect position): 55 s on 16 vCPUs (AMD EPYC).", "r²SCAN relaxation in a fixed cell, 2 runs (12 k-points, 4 steps): 46 s (62 atoms) and 57 s (63 atoms) on 16 vCPUs (AMD EPYC).", "r²SCAN single point, 5 runs: from 10 s (9 atoms, 224 k-points) to 1.8 min (62 atoms, 32 k-points) on 16 vCPUs (AMD EPYC), summing to 4.3 min.", "r²SCAN single point (9 atoms, 84 k-points): 15 s on 4 vCPUs (AMD EPYC).", "Together these used 1.9 vCPU-hours.", "Its runs, timed or not, include those on the perfect crystal, but not any shared ones behind its element's energy."]}}